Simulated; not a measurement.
{"formula": "HfNF", "space_group": "P2_1/c", "property": "effective masses", "method": {"name": "r²SCAN without spin–orbit coupling or phonons, as the bare bands' conductivity masses, averaged over each edge's carriers at 300 K", "program": "The DFT code and BoltzTraP2 26.3.1", "known_error": "In our tests against HSE06 with spin–orbit coupling, r²SCAN's mean masses were 8% off for the electrons of 12 semiconductors and 13% off for the holes of nine, which were mostly too light."}, "notes": ["A carrier's mass is the harmonic mean over directions.", "The distance to the next band is the least at one k-point, among the states within 0.1 eV of the edge.", "Values are capped at 50 mₑ. A heavier mass is only rough, and the interpolation's noise can make it far too light.", "Coordinates of k are in the reciprocal axes of the conventional cell.", "The remaining notes are on the crystal's structure and ground state.", "The gap in r²SCAN is typically 20 to 30% too narrow, by our tests."], "structure": {"cell": {"a": 5.315, "b": 5.29, "c": 5.367, "beta": 99.92}, "sites": [["Hf", "4e", 0.1781, 0.0198, 0.2843], ["N", "4e", 0.0378, 0.747, 0.5086], ["F", "4e", 0.4518, 0.1658, 0.6632]], "relaxed_in": "r²SCAN", "starting_structure": "a calculated one, made by putting other elements into a structure from the Materials Project or the Crystallography Open Database and relaxing it with the learned potential PET-OMat"}, "values": {"electron_mass_mₑ": 0.97, "electron_masses_by_direction_mₑ": {"along c": 0.46, "along b": 1.2, "normal to the bc plane": 11}, "electron_density_of_states_mass_mₑ": 1.7, "effective_density_of_conduction_states_at_300_K_per_cm3": 5.7e+19, "conduction_bottom_at": "Γ", "distance_to_the_next_conduction_band_eV": 0.07, "hole_mass_mₑ": 0.86, "hole_masses_by_direction_mₑ": {"along c": 0.47, "along b": 0.75, "normal to the bc plane": "over 50"}, "hole_density_of_states_mass_mₑ": 4.8, "effective_density_of_valence_states_at_300_K_per_cm3": 2.6e+20, "valence_top_at": "near k = (0, 0.43, 0)", "distance_to_the_next_valence_band_eV": 0.0}, "ground_state": {"method": "r²SCAN", "program": "dft", "energy_above_hull_meV_per_atom": 0, "magnetic_order": "none"}, "notes_on_the_results": {"notes": ["Holes, whose edge lies at a point near k = (0, 0.43, 0): 0.47 mₑ along c, 0.75 along b and over 130 normal to the bc plane, with a harmonic mean of 0.86. Their density-of-states mass, with all bands and valleys, is 4.81 mₑ. At the edge's own wavevector, the next band lies 0.09 eV lower. Among the states within 0.1 eV of the edge, that vertical distance falls to zero."]}, "run_times": {"this_property": ["r²SCAN single point with band energies, 5 runs (12 atoms, 72 k-points): from 9 s (bands at 109 k-points) to 13 s (bands at 295 k-points) on 16 vCPUs (AMD EPYC), summing to 52 s.", "r²SCAN single point with band energies (12 atoms, 72 k-points, bands at 1 k-point): 8 s on 4 vCPUs (AMD EPYC).", "BoltzTraP2, band interpolation and Boltzmann transport (12 atoms, 4 bands, 625 irreducible k-points): 8 s on 4 vCPUs (AMD EPYC).", "Together these used 15 vCPU-minutes."]}}